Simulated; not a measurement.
{"material": "amorphous Zr₅₀Hf₃₆Mg₁₄ oxide", "family": "amorphous high-κ oxides", "design": {"base": "Zr", "second": "Mg", "second_percent": 14, "third": "Hf", "third_percent": 36, "fourth": null, "fourth_percent": 0, "nitrogen": 0}, "nominal_atomic_percent": {"Hf": 12.59, "Mg": 4.9, "O": 65.03, "Zr": 17.48}, "method": "One cell of this glass, which learned potentials quenched from the melt and DFT then relaxed. One cell's values scatter about the glass's. Springs kept the hot anions from pairing. So fast a quench leaves more disorder than a real glass has, and the composition may really crystallise or unmix. VASP then calculated the cells in r²SCAN+rVV10 at one k-point, without spin. A cell counts as relaxed if no force is over 0.15 eV/Å. A learned potential proposes how the ions follow a strain or a field, and directions in which it slides are pinned. That can leave one cell's modulus a fifth too high. The moduli are Voigt's averages, an upper bound. Neighbours are counted within 1.32 times the cation's usual distance to its three nearest anions, and their means are over the cations. The mean bond length averages each kind of bond's median. The formation energy is from the elements' crystals and molecules, whose runs had their own cutoff and k-meshes, with no correction. The electrons' responses are plain r²SCAN's. The spectrum is of independent electrons on a finer mesh, with the empty bands raised by HSE06's shift. Tauc's line is fitted where α is 30,000 to 200,000 per cm, and no gap is given where it ends well below the cells' lowest transitions. The index is at 633 nm, from ε∞ in a finite field, with that spectrum's dispersion.", "check_against_measurements": {"summary": "Against measurements on dense films and bulk glasses of oxides and oxynitrides, this method's mean error, and its root-mean-square error in a change, were: density 1% low and 5% (45 cases); Young's modulus 18% low and 21% (29 cases); index 1% high and 3% (34 cases); dielectric constant κ 3% low and 37% (76 cases); Tauc gap 13% low and 23% (31 cases, and 1 with no value). Over amorphous materials of all sorts, they were 1% high and 2% for 50 bond lengths, and 1% high and 13% for 53 coordination numbers. No formation energy or thermal conductivity was compared.", "properties": {"density": {"bar": "met", "least_change_taken_as_resolved": "12%"}, "Young's modulus": {"bar": "missed, with an error in a change of 21% (23% among films), against a bar of 11% and 64% for predicting no change", "least_change_taken_as_resolved": "26%"}, "refractive index": {"bar": "missed, with an error in a change of 4.1% among films, against a bar of 3.5% and 19% for predicting no change", "least_change_taken_as_resolved": "7%"}, "dielectric constant κ": {"bar": "missed, with an error in a change of 37% (45% among films), against a bar of 15% and 90% for predicting no change", "least_change_taken_as_resolved": "57%"}, "Tauc gap": {"bar": "missed, with an error in a change of 23%, against a bar of 9% and 39% for predicting no change", "least_change_taken_as_resolved": "26%"}, "mean bond length": {"bar": "missed, with an error in a change of 2.7% among films, against a bar of 2% and 22% for predicting no change", "least_change_taken_as_resolved": "4%"}, "mean coordination number": {"bar": "missed, with an error in a change of 13% (15% among films), against a bar of 10% and 69% for predicting no change", "least_change_taken_as_resolved": "17%"}}}, "known_limit": "In the comparison with measurements, five of nine films with much La or Zr had a calculated κ of 1.6 to 1.8 times the measured one, though two of LaLuO₃ had a third too little. So a rise in κ that comes from adding either may not be real.", "atoms_in_the_cell": {"Hf": 13, "Mg": 5, "O": 67, "Zr": 18}, "density_g_per_cm3": 6.707, "youngs_modulus_gpa": 149.356, "mean_coordination": 6.194, "mean_bond_length_angstrom": 2.095, "formation_energy_ev_per_atom": -3.628, "bulk_modulus_gpa": 136.596, "shear_modulus_gpa": 56.67, "failures": [], "structure_from_the_learned_potential": {"cubic_cell_side_angstrom": 10.852, "positions_angstrom": {"Hf": [[6.094, 1.212, 0.502], [10.317, 5.077, 2.425], [8.018, 7.757, 3.028], [0.893, 0.376, 5.903], [5.799, 2.894, 4.25], [10.401, 7.616, 0.452], [2.911, 5.518, 3.943], [5.252, 7.518, 5.473], [10.808, 7.636, 4.853], [7.233, 5.803, 0.264], [1.92, 6.527, 7.005], [4.367, 6.992, 1.619], [7.205, 0.282, 8.39]], "Mg": [[10.809, 1.727, 8.613], [8.966, 2.05, 6.366], [7.599, 7.686, 8.05], [2.67, 8.73, 10.128], [6.332, 8.847, 0.162]], "O": [[9.421, 3.671, 1.305], [4.599, 6.637, 3.743], [0.361, 5.615, 0.629], [9.929, 7.177, 9.302], [1.026, 9.624, 4.537], [1.99, 7.049, 4.93], [6.453, 7.397, 1.688], [9.725, 3.615, 3.948], [8.404, 6.357, 6.942], [8.102, 1.601, 0.792], [4.592, 9.374, 5.069], [0.096, 5.747, 6.079], [5.418, 5.038, 8.447], [2.857, 0.546, 6.809], [6.629, 2.059, 9.462], [4.419, 8.086, 10.647], [1.373, 1.875, 4.489], [1.703, 2.22, 9.546], [9.145, 8.816, 4.464], [10.363, 1.285, 10.58], [2.837, 7.636, 8.512], [5.094, 0.178, 8.249], [0.459, 8.093, 6.874], [2.461, 4.465, 5.979], [8.765, 1.58, 8.289], [0.53, 10.761, 7.901], [7.019, 7.047, 4.733], [5.769, 7.976, 7.439], [1.151, 4.537, 3.543], [8.262, 4.968, 9.543], [4.384, 1.039, 4.143], [7.649, 1.939, 4.748], [2.767, 0.375, 2.209], [0.336, 10.623, 1.708], [3.544, 8.729, 2.49], [1.729, 2.809, 1.348], [9.172, 3.977, 6.514], [1.437, 8.274, 0.661], [6.827, 7.323, 9.796], [6.046, 4.596, 5.638], [2.581, 10.637, 10.13], [4.294, 1.971, 10.803], [10.305, 9.473, 10.301], [8.413, 9.453, 7.98], [3.993, 2.936, 8.354], [2.871, 5.835, 2.005], [7.326, 10.446, 10.323], [5.116, 2.333, 6.114], [6.189, 1.844, 2.463], [3.968, 3.688, 3.688], [4.009, 6.305, 6.626], [6.758, 9.553, 3.454], [9.744, 0.328, 5.715], [8.897, 8.819, 1.459], [9.332, 6.246, 3.967], [8.841, 6.347, 1.47], [6.854, 10.844, 6.303], [1.046, 5.406, 8.479], [6.768, 3.781, 0.374], [10.311, 3.619, 9.24], [5.182, 5.666, 0.228], [3.122, 4.786, 10.063], [0.299, 2.27, 6.717], [0.261, 7.581, 2.786], [5.392, 10.318, 1.124], [7.193, 4.193, 3.417], [8.937, 0.576, 2.863]], "Zr": [[8.173, 10.648, 4.588], [4.777, 6.952, 8.884], [8.01, 5.172, 5.253], [1.54, 9.223, 2.55], [1.302, 4.244, 10.261], [8.318, 2.57, 2.692], [4.899, 3.807, 10.075], [4.808, 0.286, 6.149], [3.285, 1.093, 8.765], [10.308, 9.131, 8.339], [4.423, 4.155, 6.835], [2.658, 2.214, 3.084], [0.394, 3.787, 5.413], [4.807, 10.232, 3.009], [8.522, 2.962, 10.111], [1.442, 1.0, 0.454], [9.285, 10.734, 0.84], [9.807, 5.367, 8.115]]}}, "structure_relaxed_by_dft": {"cubic_cell_side_angstrom": 10.848, "positions_angstrom": {"Hf": [[6.085, 1.223, 0.506], [10.327, 5.069, 2.42], [8.019, 7.741, 3.027], [0.892, 0.365, 5.896], [5.809, 2.889, 4.254], [10.396, 7.614, 0.46], [2.917, 5.511, 3.936], [5.247, 7.509, 5.476], [10.792, 7.622, 4.852], [7.24, 5.799, 0.263], [1.921, 6.537, 6.991], [4.371, 6.987, 1.617], [7.193, 0.29, 8.388]], "Mg": [[10.804, 1.727, 8.612], [8.97, 2.051, 6.373], [7.583, 7.7, 8.041], [2.667, 8.731, 10.121], [6.342, 8.845, 0.172]], "O": [[9.416, 3.675, 1.299], [4.596, 6.637, 3.737], [0.37, 5.614, 0.625], [9.938, 7.176, 9.307], [1.012, 9.608, 4.538], [1.984, 7.043, 4.919], [6.453, 7.363, 1.689], [9.726, 3.617, 3.944], [8.413, 6.382, 6.936], [8.09, 1.607, 0.793], [4.582, 9.361, 5.068], [0.091, 5.747, 6.069], [5.441, 5.028, 8.423], [2.85, 0.542, 6.802], [6.611, 2.069, 9.462], [4.416, 8.094, 10.648], [1.373, 1.865, 4.498], [1.707, 2.23, 9.552], [9.138, 8.805, 4.457], [10.349, 1.293, 10.573], [2.841, 7.629, 8.505], [5.084, 0.174, 8.255], [0.462, 8.092, 6.869], [2.444, 4.46, 5.975], [8.754, 1.589, 8.295], [0.53, 10.762, 7.903], [7.013, 7.029, 4.729], [5.754, 7.967, 7.439], [1.165, 4.517, 3.533], [8.269, 4.969, 9.544], [4.401, 1.038, 4.144], [7.647, 1.938, 4.743], [2.756, 0.373, 2.22], [0.327, 10.616, 1.707], [3.546, 8.72, 2.48], [1.716, 2.807, 1.358], [9.161, 3.98, 6.52], [1.442, 8.271, 0.665], [6.831, 7.325, 9.797], [6.06, 4.576, 5.645], [2.575, 10.638, 10.133], [4.282, 1.99, 10.823], [10.306, 9.474, 10.304], [8.407, 9.462, 7.99], [3.989, 2.928, 8.35], [2.88, 5.814, 1.993], [7.324, 10.451, 10.319], [5.122, 2.32, 6.12], [6.184, 1.863, 2.457], [3.967, 3.686, 3.715], [4.003, 6.286, 6.6], [6.749, 9.529, 3.459], [9.735, 0.317, 5.719], [8.871, 8.812, 1.448], [9.328, 6.24, 3.957], [8.849, 6.342, 1.467], [6.851, 0.003, 6.309], [1.037, 5.413, 8.459], [6.763, 3.787, 0.374], [10.322, 3.622, 9.237], [5.181, 5.677, 0.195], [3.137, 4.83, 9.994], [0.281, 2.261, 6.712], [0.25, 7.572, 2.778], [5.403, 10.314, 1.13], [7.194, 4.199, 3.412], [8.924, 0.571, 2.865]], "Zr": [[8.166, 10.633, 4.596], [4.773, 6.928, 8.914], [8.007, 5.174, 5.251], [1.541, 9.217, 2.546], [1.317, 4.264, 10.233], [8.319, 2.57, 2.692], [4.908, 3.807, 10.054], [4.799, 0.275, 6.147], [3.272, 1.087, 8.758], [10.305, 9.128, 8.343], [4.424, 4.143, 6.827], [2.656, 2.222, 3.087], [0.411, 3.784, 5.414], [4.801, 10.222, 3.009], [8.529, 2.96, 10.107], [1.433, 1.004, 0.459], [9.27, 10.731, 0.841], [9.797, 5.368, 8.108]]}}, "run_times": ["melt and quench on the learned potential PET-MAD-S 1.6 (with VASP's single points, to correct its pressure), 6 runs (97 to 103 atoms): 4,065 to 4,497 s each on 4 vCPUs (Intel Xeon).", "r²SCAN+rVV10 relaxation in VASP, 6 runs (97 to 103 atoms): 398 to 1,044 s each on 16 vCPUs (AMD EPYC).", "r²SCAN response to a field in VASP, 4 runs (103 atoms): 1,711 to 2,436 s each on 16 vCPUs (AMD EPYC, Intel Xeon).", "r²SCAN+rVV10 force constants in VASP, 4 runs (103 atoms): 498 to 1,680 s each on 16 vCPUs (AMD EPYC, Intel Xeon).", "r²SCAN+rVV10 elastic constants in VASP, 6 runs (97 to 103 atoms): 807 to 1,275 s each on 16 vCPUs (AMD EPYC).", "HSE06 levels in VASP, 4 runs (103 atoms): 176 to 330 s each on 16 vCPUs (AMD EPYC, Intel Xeon).", "r²SCAN optical spectrum in VASP, 4 runs (103 atoms): 882 to 1,161 s each on 16 vCPUs (AMD EPYC)."]}